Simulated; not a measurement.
{"title": "Se in place of As, by its depth in AlAs(110)", "sort": "surface segregation", "process": "epitaxy on AlAs from the vapour, or its doping, pretreatment or contamination", "equation": "Se (deep) + As (shallow) → Se (shallow) + As (deep)", "surface": "AlAs(110): unreconstructed, and the face of cleavage rather than the usual one of growth. It is clean.", "series": [{"series": "surface segregation, as the dopant changes (its sublattice: anion sites; crystal: AlAs; face: (110); cover: none)", "what_changes": "the dopant", "here": "Se"}, {"series": "surface segregation, as the crystal changes (dopant: Se; its sublattice: anion sites; face: (110); cover: none)", "what_changes": "the crystal", "here": "AlAs"}], "method": {"slab": "The slab has 9 atomic layers, and was built at the bulk's r²SCAN+rVV10 lattice constants. Its lowest layer is held, as is the underside's ending of H. The top's reconstruction and cover were chosen, and weren't tested against others. The dopant was relaxed from the lattice's sites, and from those with four neighbours in the lattice also with one bond stretched. No other form, such as an interstitial, was searched for. For this record DFT relaxed all but the 24 held atoms of the slab's 120 (Al₅₄As₅₃H₁₂Se), in a periodic cell of 12.02 by 11.33 Å at 90° (1.36 nm²) that is 30 Å high.", "dft": "Plane-wave PAW DFT in our DFT code, with a cutoff of 510 eV (around which the plane waves fade out), a 2×2 mesh of k-points shifted from Γ by 0.5 and 0.5 of a step, Gaussian smearing of 0.02 eV and a dipole correction. Structures were converged on r²SCAN+rVV10's own forces, to 0.03 eV/Å unless a doubt says otherwise, by our optimiser, in which a learned potential only chooses the next point. Each energy is then a single point with a search for lower electronic states, magnetic ones included. The values in HSE06-D3(BJ), rev-vdW-DF2 and RPBE are such single points on r²SCAN+rVV10's structures, and not those methods' own minima or saddles. RPBE has no dispersion term, so can put a state that dispersion binds, as it does a large adsorbed molecule, far too high. The values on a finer k-mesh are single points on the same structures.", "search": "Each slab was relaxed by DFT from the built lattice, with no search for rebuilt forms, so a lower form may exist.", "warnings": "The optimiser's points go through the program's interface for dynamics, which can warn of a trajectory's energy whenever the search jumps to an unrelated structure. A real change of electronic state at a given structure shows against its single point, and is then listed as a doubt."}, "known_errors": ["This sort of step missed our check against measurements. Against 6 measured segregation enthalpies on Si(001) and Ge(001), r²SCAN+rVV10 was off by 0.29 eV on average (53% of their mean size), and too low in 4. On the same structures the error was 0.30 eV (53%) in HSE06-D3(BJ), 0.26 eV (47%) in rev-vdW-DF2, 0.28 eV (51%) in RPBE. Of 9 differences over 0.3 eV between those cases, r²SCAN+rVV10 had the right sign in 8, and was off by 0.39 eV (72%) on average. The references are all one laboratory's, from growth that may not have reached equilibrium, and no compound was checked.", "On our structures, mostly of non-metals, VASP's single points repeated 133 of r²SCAN+rVV10's barriers to 0.008 eV on average (1% of their mean size), and 159 reaction energies to 0.012 eV (1%). A finer k-mesh moved such values by under 0.01 eV on average (under 1%), and by 0.17 eV at most.", "Segregation energies can depend more on the k-mesh than that average, where the dopant gives a carrier. A dopant can also give its carrier to the surface's own states, and its energy then needn't have levelled off by the deep reference's layer.", "Energies are electronic ones, extrapolated to no smearing, with no zero-point, thermal or entropy terms and no spin–orbit coupling. They hold for this slab and coverage, and the slab's size wasn't varied for this case."], "doubts": ["Some of these results are doubtful; see the notes after them."], "values": [{"quantity": "segregation energy to the top atomic layer", "definition": "The neutral slab's energy with the Se atom there, less that with it in the sixth atomic layer, so it's negative where the shallower site is favoured. There is one Se atom to 136 Å² of the face, so neither state is the dilute bulk's. A state whose carrier was spread out was also relaxed from the structure and moments of one in which it's trapped.", "eV": {"r²SCAN+rVV10": -0.82, "HSE06-D3(BJ)": -0.86, "rev-vdW-DF2": -0.67, "RPBE": -0.69, "r²SCAN+rVV10 on a finer k-mesh": -0.76}, "agreement": "The slab's 3 methods with dispersion agree on the sign, and span 0.19 eV, or 23% of r²SCAN+rVV10's value. RPBE, without dispersion, has the same sign as r²SCAN+rVV10."}, {"quantity": "segregation energy to the second atomic layer", "definition": "As for the value before, at this site.", "eV": {"r²SCAN+rVV10": -0.14, "HSE06-D3(BJ)": -0.05, "rev-vdW-DF2": -0.07, "RPBE": -0.03, "r²SCAN+rVV10 on a finer k-mesh": -0.09}, "agreement": "The slab's 3 methods with dispersion agree on the sign, and span 0.09 eV, or 64% of r²SCAN+rVV10's value."}, {"quantity": "segregation energy to the third atomic layer", "definition": "As for the value before, at this site.", "eV": {"r²SCAN+rVV10": -0.33, "HSE06-D3(BJ)": -0.33, "rev-vdW-DF2": -0.3, "RPBE": -0.33, "r²SCAN+rVV10 on a finer k-mesh": -0.31}, "agreement": "The slab's 3 methods with dispersion agree on the sign, and span 0.03 eV, or 9% of r²SCAN+rVV10's value. RPBE, without dispersion, has the same sign as r²SCAN+rVV10."}, {"quantity": "segregation energy to the fourth atomic layer", "definition": "As for the value before, at this site.", "eV": {"r²SCAN+rVV10": -0.24, "HSE06-D3(BJ)": -0.24, "rev-vdW-DF2": -0.22, "RPBE": -0.25, "r²SCAN+rVV10 on a finer k-mesh": -0.22}, "agreement": "The slab's 3 methods with dispersion agree on the sign, and span 0.02 eV, or 8% of r²SCAN+rVV10's value. RPBE, without dispersion, has the same sign as r²SCAN+rVV10."}], "notes": ["HSE06-D3(BJ)'s values are less sure, since the program warned of the state “Se in the third atomic layer”, the state “Se in the fourth atomic layer” and the state “Se in the sixth atomic layer” (gap may close)."], "states": {"about": "All of these are r²SCAN+rVV10's, unless a key names another method. An atom's number is its place in the cell, and a bonded neighbour is any atom within about 1.3 times the sum of the covalent radii, which at a saddle can be a mere contact. Atoms' moments are Hirshfeld's. A slab's gap and edges are those of the whole thin slab at its k-points, surface states and underside included, so they aren't the material's own. Those points omit Γ, so they can overstate even the slab's gap, and serve only to compare states. The dipole is the whole cell's, and is positive where its positive end is on top.", "each": [{"state": "Se in the top atomic layer", "formula": "Al₅₄As₅₃H₁₂Se", "forms_relaxed_by_dft": 1, "bonded_neighbours_Å": {"Se4": "Al7 2.43, Al16 2.48, Al8 2.49"}, "bader_charges_e": {"Se4": -1.56}, "moments_muB": {"cell": 1.0, "Al8": 0.22}, "gap_eV": {"r²SCAN+rVV10": 0.48, "HSE06-D3(BJ)": 0.56}, "band_edges_from_the_vacuum_eV": {"r²SCAN+rVV10": {"highest_filled": -4.43, "lowest_empty": -3.96}, "HSE06-D3(BJ)": {"highest_filled": -4.38, "lowest_empty": -3.82}}, "dipole_e_Å": 0.11, "positions_Å": "Se4 1.95 4.11 23.37; Al7 -0.13 5.19 22.76; Al8 4.11 5.01 22.54; Al16 2.04 2.75 21.29"}, {"state": "Se in the second atomic layer", "formula": "Al₅₄As₅₃H₁₂Se", "forms_relaxed_by_dft": 2, "bonded_neighbours_Å": {"Se20": "Al32 2.49, Al22 2.52, Al23 2.52, Al8 2.60"}, "bader_charges_e": {"Se20": -1.63}, "moments_muB": {"cell": 1.0, "Al8": 0.51}, "gap_eV": {"r²SCAN+rVV10": 0.38, "HSE06-D3(BJ)": 0.56}, "band_edges_from_the_vacuum_eV": {"r²SCAN+rVV10": {"highest_filled": -4.47, "lowest_empty": -4.09}, "HSE06-D3(BJ)": {"highest_filled": -4.51, "lowest_empty": -3.96}}, "dipole_e_Å": -0.1, "positions_Å": "Al8 4.01 5.44 23.35; Se20 4.01 6.99 21.26; Al22 1.97 8.47 21.37; Al23 6.04 8.47 21.37; Al32 4.01 5.54 19.23"}, {"state": "Se in the third atomic layer", "formula": "Al₅₄As₅₃H₁₂Se", "forms_relaxed_by_dft": 3, "bonded_neighbours_Å": {"Se28": "Al40 2.52, Al32 2.55, Al31 2.55, Al16 2.63"}, "bader_charges_e": {"Se28": -1.61}, "moments_muB": {"cell": 1.0}, "gap_eV": {"r²SCAN+rVV10": 0.28, "HSE06-D3(BJ)": 0.37}, "band_edges_from_the_vacuum_eV": {"r²SCAN+rVV10": {"highest_filled": -4.37, "lowest_empty": -4.09}, "HSE06-D3(BJ)": {"highest_filled": -4.31, "lowest_empty": -3.94}}, "dipole_e_Å": -0.17, "positions_Å": "Al16 2.00 2.72 21.52; Se28 2.00 4.16 19.32; Al31 -0.08 5.63 19.30; Al32 4.08 5.63 19.30; Al40 2.00 2.72 17.25"}, {"state": "Se in the fourth atomic layer", "formula": "Al₅₄As₅₃H₁₂Se", "forms_relaxed_by_dft": 3, "bonded_neighbours_Å": {"Se44": "Al56 2.52, Al47 2.55, Al46 2.55, Al32 2.58"}, "bader_charges_e": {"Se44": -1.6}, "moments_muB": {"cell": 1.0, "Al8": 0.11}, "gap_eV": {"r²SCAN+rVV10": 0.25, "HSE06-D3(BJ)": 0.34}, "band_edges_from_the_vacuum_eV": {"r²SCAN+rVV10": {"highest_filled": -4.44, "lowest_empty": -4.18}, "HSE06-D3(BJ)": {"highest_filled": -4.38, "lowest_empty": -4.04}}, "dipole_e_Å": -0.33, "positions_Å": "Al32 4.01 5.51 19.39; Se44 4.01 7.00 17.29; Al46 1.93 8.48 17.32; Al47 6.08 8.48 17.32; Al56 4.01 5.54 15.24"}, {"state": "Se in the sixth atomic layer", "formula": "Al₅₄As₅₃H₁₂Se", "forms_relaxed_by_dft": 3, "bonded_neighbours_Å": {"Se68": "Al80 2.52, Al70 2.55, Al71 2.55, Al56 2.57"}, "bader_charges_e": {"Se68": -1.6}, "moments_muB": {"cell": 1.0}, "gap_eV": {"r²SCAN+rVV10": 0.16, "HSE06-D3(BJ)": 0.24}, "band_edges_from_the_vacuum_eV": {"r²SCAN+rVV10": {"highest_filled": -4.37, "lowest_empty": -4.21}, "HSE06-D3(BJ)": {"highest_filled": -4.31, "lowest_empty": -4.07}}, "dipole_e_Å": -0.62, "positions_Å": "Al56 4.01 5.52 15.40; Se68 4.01 7.00 13.30; Al70 1.92 8.48 13.30; Al71 6.09 8.48 13.30; Al80 4.01 5.53 11.25"}]}, "notes_on_the_results": {"doubts": ["In the deep reference the dopant's carrier is spread out, while with the dopant in some shallower sites it's trapped on one other atom. Those values include that trapping, which a hybrid tends to favour."]}, "run_times": ["r²SCAN+rVV10 relaxation in our DFT code, with the learned potential PET-MAD choosing the steps, 12 runs (120 atoms): 431 to 2,086 s each on 16 vCPUs (AMD EPYC, Intel Xeon).", "r²SCAN+rVV10 single point in our DFT code, with a search for lower electronic states, 12 runs (120 atoms): 237 to 670 s each on 16 vCPUs (AMD EPYC, AMD EPYC 9755, Intel Xeon).", "rev-vdW-DF2 single point in our DFT code, with a search for lower electronic states, 5 runs (120 atoms): 217 to 609 s each on 16 vCPUs (AMD EPYC, AMD EPYC 9755, Intel Xeon).", "RPBE single point in our DFT code, with a search for lower electronic states, 5 runs (120 atoms): 235 to 444 s each on 16 vCPUs (AMD EPYC, AMD EPYC 9755, Intel Xeon).", "HSE06-D3(BJ) single point in our DFT code, with a search for lower electronic states, 2 runs (120 atoms): 714 to 1,057 s each on 32 vCPUs (AMD EPYC, Intel Xeon).", "r²SCAN+rVV10 single point in our DFT code, with a search for lower electronic states, 5 runs (120 atoms): 406 to 896 s each on 60 vCPUs (AMD EPYC, Intel Xeon).", "HSE06-D3(BJ) single point in our DFT code, with a search for lower electronic states, 3 runs (120 atoms): 31 to 32 s each on one H100."]}